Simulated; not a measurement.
{"formula": "AgCu2MnSe4", "space_group": "I-42m", "property": "lattice thermal conductivity", "of": {"temperature_K": 300}, "method": {"name": "the phonons' Boltzmann equation with three-phonon, four-phonon and isotope scattering but none by electrons or spins, and wave-like tunnelling between branches, on forces from r²SCAN", "program": "The DFT code, phono3py 4.13 and FourPhonon 1.3, with our own scripts for the force constants", "known_error": "In our tests near 300 K, some in PBEsol, crystals that were too anharmonic for this method or had imaginary modes came out at 0.3 to 4 times the measured value."}, "notes": ["Ag and Cu are ordered here on sites with like surroundings, over which a real sample may mix them at random. The conductivity is the ordered model's. Scattering by disorder is left out, so the disordered alloy's may be several times lower, above all where it mixes unlike masses.", "The supercells' electrons are smeared by 0.2 eV, which weakens any anomaly that comes from the Fermi surface.", "Wavevectors q are in the reciprocal axes of the conventional cell.", "The remaining notes are on the crystal's structure and ground state.", "Without a U, r²SCAN can turn an insulating sulfide or selenide with moments into a metal, as r²SCAN did GaV₄S₈ in our tests, though most such metals had no gap in HSE06 either.", "r²SCAN can give a metal moments that are too large, or that the real one lacks, and can choose the wrong order."], "caution": "Some of these results are doubtful; see the notes after them.", "structure": {"cell": {"a": 5.647, "c": 11.184}, "sites": [["Ag", "2a", 0, 0, 0], ["Cu", "4d", 0, 0.5, 0.25], ["Mn", "2b", 0, 0, 0.5], ["Se", "8i", 0.2331, 0.2331, 0.3651]], "relaxed_in": "r²SCAN", "starting_structure": "a calculated one from the Alexandria database"}, "values": {"conductivity_W_per_m_K": null}, "ground_state": {"method": "r²SCAN", "program": "dft", "energy_above_hull_meV_per_atom": 78, "magnetic_order": "ferrimagnetic"}, "notes_on_the_results": {"notes": ["The conductivity isn't settled, since in displacements as large as thermal motion's at 300 K the cubic forces are 30.5% of the harmonic ones, and we trust force constants of the lattice at rest only up to 30%. Its phonons' widths are on average 4.1% of their frequencies. The fitted force constants give no imaginary phonon.", "The solution itself came to 1.00 W/(m K), as a mean over directions. That and the figures below may be far off, and count as no values. In our tests, crystals that were too anharmonic mostly came out at 0.4 to 0.9 times their measured conductivities, but CuI at 4 times. The force constants were fitted to the forces in 140 randomly displaced supercells, without the long-range forces of Born charges, which need a gap.", "By direction, the solution came to 1.08 W/(m K) in the plane of a and b, and 0.85 along c.", "The forces are those of the ferrimagnetic state that was calculated, at 0 K. Heat that the spins carry is left out, and so is their scattering of phonons. That scattering would lower the lattice's part, above all where the spins are disordered. In r²SCAN the crystal has no gap, or one of under 0.1 eV. Heat that electrons carry, which is most of a good metal's, is left out, and so is their scattering of phonons. In our test, InAs, InSb and black phosphorus, whose calculated gaps are under 0.1 eV, came within 13% of their measured conductivities. Cu, TiC and θ-TaN came within 15% of the lattice's part in published calculations that have that scattering, but W was 4 times as high. Al was about 2 to 3.5 times as high as published even without it. TiN, HfN, TaC and NbC, which were checked for their high values, were 4 to 9 times as high as published lattice parts.", "The heat capacity is 1.78 MJ/(m³ K). In displacements as large as classical thermal motion's, the cubic forces are 31% of the harmonic ones. The strongest bonds set that figure, which says little of a loosely held atom. Over all the modes, most of which carry little heat, the phonons' widths are on average 4.1% of their frequencies, and would be 2.4% without four-phonon scattering. Four-phonon collisions make 26% of the scattering of those that carry the heat.", "Half of the heat is carried by phonons below 27 cm⁻¹, and nine tenths below 103, in a spectrum that reaches 265 and whose widest gap runs from 206 to 243. Half is carried by free paths of over 13 nm, in modes that hold 1.0% of the heat capacity. Half is carried by phonons that are faster than 1.4 km/s, and half by those that live longer than 9.3 ps. These medians follow whichever modes still carry the heat, so more scattering can raise them.", "By frequency, in steps of 20 cm⁻¹ from zero, the shares of the heat are 39, 25, 12, 6, 7, 4 and 4%, with 3% above 140. By branch, counted from the lowest at each wavevector, the first 6 carry 24, 24, 17, 3, 4 and 3%, and the other 18 together 25%.", "These are the 8 modes with the largest shares of the heat on this mesh of 1,210 wavevectors, each with its number of equivalent wavevectors, its frequency, speed and lifetime, and their joint share: branch 3 at q = (1/11, 0, 0), ×4, 19 cm⁻¹, 3.5 km/s, 30 ps, 5.5%; branch 2 at q = (1/11, 0, 0), ×4, 9 cm⁻¹, 1.7 km/s, 130 ps, 5.3%; branch 3 at q = (1/11, 0, 1/5), ×8, 28 cm⁻¹, 3.2 km/s, 12 ps, 3.4%; branch 1 at q = (1/11, 0, 0), ×4, 8 cm⁻¹, 1.5 km/s, 80 ps, 2.6%; branch 1 at q = (1/11, 0, 1/5), ×8, 9 cm⁻¹, 1.1 km/s, 77 ps, 2.5%; branch 3 at q = (0, 0, 1/5), ×2, 21 cm⁻¹, 3.4 km/s, 25 ps, 2.5%; branch 2 at q = (1/11, 0, 1/5), ×8, 12 cm⁻¹, 1.5 km/s, 37 ps, 2.4%; branch 3 at q = (1/11, 1/11, 0), ×4, 28 cm⁻¹, 3.3 km/s, 13 ps, 1.9%. The modes nearest Γ also stand for the longer waves that the mesh misses, so their shares, and those of the lowest frequencies, depend on the mesh. The four-phonon rates are sampled at random, so the lifetime and share of a mode that is scattered mostly that way can be far off.", "It would be 38% higher without four-phonon scattering, the same with one isotope of each element, and 1% lower by relaxation times, which treat every collision as resisting the flow. Tunnelling between modes gives 11% of it, or 0.11 W/(m K), which is left out of the shares of the heat above. Our own correction for the longest sound waves, which phono3py's mesh samples poorly, gives 12% of the conductivity. In grains of 100 nm, whose walls scatter every phonon, it is 0.79 W/(m K), or 79% as much. That includes 0.11 W/(m K) of tunnelling, which was calculated again with the walls' scattering added to the modes' widths. Of the heat in those grains, tunnelling aside, half is carried below 33 cm⁻¹ and nine tenths below 113, and the lowest three branches carry 55%. With tunnelling, the conductivity within such a grain is 0.85 W/(m K) along a, 0.85 along b and 0.68 along c. Tunnelling isn't calculated again for the mean values without four-phonon scattering and with one isotope of each element, but is held at 0.11 W/(m K).", "By the fitted force constants, the lowest optical mode at Γ is 42 cm⁻¹, moving the atoms mostly perpendicular to c, with 43% of its kinetic energy on Ag, 36% on Se and 20% on Cu; and the lowest mode of the waves that double the cell, at q = (1/2, 0, 1/2), is 29 cm⁻¹, with 45% of its kinetic energy on Se, 24% on Ag and 21% on Cu. Under 40 cm⁻¹ the fit can be off by tens of cm⁻¹, and can hide a weak instability. A mode can be low because its atoms are heavy, so these shares needn't show which atom is held most loosely.", "At 300 K its phonons are strongly damped. Heat then also shifts their frequencies, which is left out, and can change the value by a third or more.", "A separate calculation of its harmonic spectrum, by frozen waves, found no imaginary mode at its own wavevectors."]}, "run_times": {"this_property": ["Drawing of randomly displaced supercells: 1 s on 4 vCPUs (AMD EPYC).", "r²SCAN single point, 144 runs (spin-polarised): from 30 s (24 atoms, 32 k-points) to 2.0 min (40 atoms, 60 k-points) on 16 vCPUs, summing to 2.3 h.", "phono3py and FourPhonon, phonon Boltzmann transport with three-phonon scattering and randomly sampled four-phonon processes, after a fit of force constants to given forces (8 atoms, 1,210 three-phonon q-points): 2.6 min on 16 vCPUs (AMD EPYC).", "Together these used 37 vCPU-hours."]}}